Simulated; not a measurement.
{"formula": "ZrNiSi", "space_group": "Pnma", "property": "Seebeck coefficient against doping and temperature", "of": {"carriers": "electrons"}, "method": {"name": "Boltzmann equation at a constant relaxation time, on HSE06's bands with spin–orbit coupling, as our own script fitted them to its levels and r²SCAN's", "program": "The DFT code and BoltzTraP2 26.3.1", "known_error": "In our tests on five undoped semimetals at 300 K, it had the wrong sign in two, and missed the measured coefficients by 8 to 79 μV/K, while it gave another, Fe₂VAl, a false gap of about 1 eV. In later tests with the DFT code on ScAs and WSi₂, whose bands overlap by over 1 eV, it had the right signs, and missed their small coefficients by up to 7 μV/K. Our only test on a doped crystal whose bands overlap by over 0.1 eV in r²SCAN was Cu₃SbSe₄, which is really a semiconductor, and there it missed measured coefficients by up to 370 μV/K."}, "notes": ["BoltzTraP2 interpolated the bands from 768 k-points that symmetry leaves distinct, and misses further points near the edges by about 3 meV.", "Each mass is that of one parabolic band with as many electrons and the same conductivity or Seebeck coefficient. Those are of the electrons alone, and count the undoped crystal's own among them.", "The values without an axis are for grains of all orientations side by side.", "While one sign of carrier conducts, the coefficient depends on how the relaxation time changes with energy, and not on its length. The second set of values has scattering in proportion to the density of states, which in doped crystals missed measurements by more, nearly always falling short, and sometimes had the wrong sign. Among undoped semimetals it had the measured sign in CoSi, NbP, NbAs, TaAs and ScAs, but on r²SCAN's bands not in Fe₂VAl.", "Doping only moves the Fermi level in the static crystal's bands, which is crude at 10²¹ per cm³. Phonon drag and polarons are left out, and whether the crystal can be so doped or so heated isn't calculated."], "caution": "Some of these results are doubtful; see the notes after them.", "structure": {"cell": {"a": 6.467, "b": 3.799, "c": 7.252}, "sites": [["Zr", "4c", 0.0152, 0.25, 0.187], ["Ni", "4c", 0.1396, 0.25, 0.5613], ["Si", "4c", 0.2747, 0.25, 0.8885]], "relaxed_in": "r²SCAN", "starting_structure": "a calculated one from the Materials Project"}, "values": {"net_doping_per_cm3": [1e+18, 1e+19, 1e+20, 1e+21], "seebeck_coefficient_microvolt_per_K": {"300 K": [-25, -25, -24, -45], "600 K": [-35, -36, -43, -73], "900 K": [-40, -41, -48, -85]}, "seebeck_coefficient_with_scattering_by_density_of_states_microvolt_per_K": {"300 K": [-16, -15, -10, 50], "600 K": [-12, -12, -7, 36], "900 K": [-11, -11, -7, 20]}, "seebeck_coefficient_by_axis_microvolt_per_K": {"a": {"300 K": [18, 18, 15, -44], "600 K": [24, 23, 16, -69], "900 K": [9, 8, 1, -71]}, "b": {"300 K": [-32, -32, -32, -35], "600 K": [-35, -36, -44, -58], "900 K": [-28, -28, -35, -65]}, "c": {"300 K": [-44, -44, -36, -56], "600 K": [-78, -78, -81, -89], "900 K": [-92, -93, -98, -112]}}, "conductivity_over_relaxation_time_1e18_per_ohm_m_s": {"300 K": [29, 30, 32, 55], "600 K": [32, 32, 33, 54], "900 K": [37, 37, 38, 53]}, "conductivity_over_relaxation_time_by_axis_1e18_per_ohm_m_s": {"a": {"300 K": [21, 20, 19, 20], "600 K": [23, 23, 22, 24], "900 K": [26, 26, 26, 29]}, "b": {"300 K": [38, 38, 42, 75], "600 K": [42, 42, 44, 70], "900 K": [49, 49, 50, 67]}, "c": {"300 K": [30, 30, 34, 69], "600 K": [31, 31, 34, 67], "900 K": [36, 37, 39, 65]}}, "undoped_seebeck_coefficient_microvolt_per_K": {"300 K": -25, "600 K": -35, "900 K": -40}, "undoped_seebeck_coefficient_with_scattering_by_density_of_states_microvolt_per_K": {"300 K": -16, "600 K": -12, "900 K": -11}, "undoped_seebeck_coefficient_by_axis_microvolt_per_K": {"a": {"300 K": 18, "600 K": 24, "900 K": 9}, "b": {"300 K": -32, "600 K": -35, "900 K": -28}, "c": {"300 K": -45, "600 K": -78, "900 K": -92}}, "undoped_conductivity_over_relaxation_time_1e18_per_ohm_m_s": {"300 K": 29, "600 K": 32, "900 K": 37}, "undoped_conductivity_over_relaxation_time_by_axis_1e18_per_ohm_m_s": {"a": {"300 K": 21, "600 K": 23, "900 K": 26}, "b": {"300 K": 38, "600 K": 42, "900 K": 49}, "c": {"300 K": 30, "600 K": 31, "900 K": 36}}, "undoped_carriers_of_each_sign_per_cm3": {"300 K": 1.5e+20, "600 K": 2.2e+20, "900 K": 3.7e+20}, "fermi_level_above_the_conduction_band_bottom_eV": {"300 K": [0.13, 0.13, 0.16, 0.29], "600 K": [0.12, 0.13, 0.14, 0.26], "900 K": [0.11, 0.11, 0.13, 0.23]}, "conductivity_mass_in_electron_masses": {"300 K": [0.24, 0.24, 0.27, 0.55], "600 K": [0.34, 0.34, 0.37, 0.6], "900 K": [0.51, 0.51, 0.53, 0.7]}, "seebeck_mass_in_electron_masses": {"300 K": [0.7, 0.7, 0.69, 1.8], "600 K": [0.94, 0.95, 0.99, 1.7], "900 K": [1.3, 1.3, 1.4, 1.8]}, "highest_power_factor_over_relaxation_time_1e10_W_per_m_K2_s": {"300 K": 11, "600 K": 28, "900 K": 38}, "doping_at_that_power_factor_per_cm3": {"300 K": 1e+21, "600 K": 1e+21, "900 K": 1e+21}, "seebeck_coefficient_at_that_power_factor_microvolt_per_K": {"300 K": -45, "600 K": -73, "900 K": -85}, "overlap_of_these_bands_eV": 0.35}, "ground_state": {"method": "r²SCAN", "program": "dft", "energy_above_hull_meV_per_atom": 0, "magnetic_order": "none"}, "notes_on_the_results": {"notes": ["The bands are r²SCAN's, corrected by a fit to HSE06's own levels at 54 k-points. Near the edges the fit misses a point that is left out of it by about 19 meV, on average.", "The bands have an overlap of 0.35 eV, against an overlap of 0.34 eV in r²SCAN with spin–orbit coupling. A narrow gap or an overlap can change much with the method, and these results with it.", "Within 0.3 eV of their bottom, the conduction bands have minima at a point near k = (0, 0, 0.42) (2 valleys), at a point near k = (0.4, 0, 0.45) (2 valleys, 0.05 eV higher), at a point near k = (0.32, 0, 0.5) (2 valleys, 0.06 eV higher) and at a point near k = (0.1, 0.38, 0.38) (4 valleys, 0.28 eV higher). Here k is in the reciprocal axes of the conventional cell. Valleys with a barrier of under 15 meV between them count as one.", "If the real crystal has a gap, even HSE06 may leave it too narrow or closed, since the structure was relaxed without one, which can move the bonds that set it.", "The undoped crystal's own electrons and holes change the coefficient by 10 μV/K or more up to 10²⁰ per cm³ at 300 K, up to 10²¹ at 600 K and up to 10²¹ at 900 K, and the second set's often at heavier doping and lower temperature too. Those values hang on the overlap, and on giving electrons and holes the same relaxation time.", "The undoped values hang on the overlap, and the coefficient above all on the assumption that electrons and holes have the same relaxation time.", "The highest power factor is sought among the dopings of 10¹⁷ to 10²¹ per cm³ that give the coefficient the carriers' own sign, and leave the Fermi level within 0.5 eV of the overlap. At 300, 600 and 900 K it is still rising at one of those limits. At 300, 600 and 900 K its coefficient is under 100 μV/K in size, so the carriers' own conduction of heat would leave a poor thermoelectric.", "The remaining notes are on the crystal's structure and ground state.", "Learned potentials relaxed some other structures of this formula and put them higher, and DFT didn't calculate them, so one may still be lower."]}, "run_times": {"this_property": ["r²SCAN+SOC single point with band energies, 14 runs (12 atoms, 320 k-points): from 23 s (bands at 4 k-points) to 57 s (bands at 85 k-points) on 16 vCPUs (AMD EPYC), summing to 8.3 min.", "Gaussian-process model of a hybrid's correction to the bands, 4 runs: 3 to 4 s each on 4 vCPUs (Intel Xeon), summing to 13 s.", "HSE06+SOC single point with band energies, 4 runs (12 atoms, 45 k-points, light settings): from 2.2 min (bands at 9 k-points) to 2.9 min (bands at 12 k-points) on 16 vCPUs (AMD EPYC), summing to 11 min.", "BoltzTraP2, band interpolation and Boltzmann transport (12 atoms, 12 bands, 768 irreducible k-points): 25 s on 4 vCPUs (Intel Xeon).", "BoltzTraP2, band interpolation and search for valleys (12 atoms, 12 bands, 768 irreducible k-points): 21 s on 4 vCPUs (Intel Xeon).", "Together these used 5.2 vCPU-hours."]}}